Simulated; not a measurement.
{"step": "CH2CHCCH* + O* → CHCHCCH* + OH*", "face": "Ir(211)", "about": "Part of a network of reactions for the thermal atomic layer deposition of Ir on itself. The slab was cut from the crystal at rev-vdW-DF2's lattice (a = 3.859 Å), and is 8.5 Å thick, with its lowest 50% of atoms held. It has (111) terraces three atoms wide, between (100) steps. In rev-vdW-DF2's tests of this slab with Cl, CO and an adatom, a finer k-mesh than the energies' moved an energy of adsorption by up to 0.008 eV (0.4%), a wider cell (where the site was the same) by 0.009 eV (0.5%), and more held layers by 0.02 eV (1.2%), where the percentages are of those energies' mean size.", "method": "Plane-wave PAW DFT in our DFT code. rev-vdW-DF2 made the structures and vibrations, from starts that learned potentials proposed, and r²SCAN+rVV10, optB88-vdW and RPBE are single points on those structures. optB88-vdW is close kin to rev-vdW-DF2, so their agreement shows little, and RPBE has no dispersion, so it binds large fragments too weakly. A star marks what is adsorbed. Each fragment is alone in its cell on a clean face, where a film that grows is crowded and rough. Energies are electronic, with no zero-point energy unless they say so. The slab is Ir72, with its lowest 36 atoms held, in a cell of 1.09 nm² by 25 Å, with a dipole correction. Its k-mesh is 2×2 shifted for structures and 3×3 shifted for energies, which are extrapolated from a Gaussian smearing of 0.2 eV. Each energy had a search for lower electronic states. rev-vdW-DF2's also tested for a magnet, and the other methods have spin only where it found one. Wavenumbers are with the slab held still, so by the reduced mass the stretch of a bond to one of its atoms is too low, by up to about half where that atom is much the lighter. Reactants and products are each at their lowest found, and apart, from runs that aren't among those timed here. Atoms count as bonded within 1.22 times the sum of their covalent radii plus 0.1 Å, and hollows of different stacking aren't told apart.", "search": "The learned potential PET-MAD began 18 scans and 40 guesses with the bonds half made, and refined the lowest, which it also tried at 24 other places. Another learned potential climbed from 32 copies of the lowest tops. DFT tried 4 of the lowest paths, and a lower one may exist. Moves between sites and conformers are taken to be faster than the step. One calculator jumped between all these structures, which is the likely cause of any warning on its trajectory's energy.", "known_errors": ["Against 15 barriers of small molecules on Ru, Rh, Ir and NiAl, derived from measurements (three are those of functionals that match molecular beams, one of them RPBE), the mean absolute error was 0.41 eV (46% of the mean size) in rev-vdW-DF2, 0.50 (55%) in r²SCAN+rVV10, 0.35 (39%) in optB88-vdW and 0.16 (18%) in RPBE. On average rev-vdW-DF2 put the 7 from the gas 0.56 eV (77%) too low, the 5 splittings on the surface 0.29 eV (31%) too low and the 3 recombinations 0.28 eV (22%) too high. In rev-vdW-DF2, 29 differences between them of over 0.2 eV (0.87 on average) were 58% off, and 86% had the right sign. So rev-vdW-DF2 missed our pass mark (0.2 eV and 25%, with differences under 50% off and 85% right in sign). RPBE met it. Trends between faces are barely tested. No measured case had a halogen, a precursor or a large ligand, or was on Mo or a silicide.", "A random 162 steps were searched again on PET-MAD alone, about three times as hard and from another seed. In rev-vdW-DF2 its top was over 0.1 eV lower (about 14% of a typical barrier) in 24, and that much higher in 11. Only 10 of the lower ones were converged saddles that lead to the products, and those were at most 0.5 eV lower.", "As a test of the program alone, VASP made r²SCAN+rVV10 single points on the same structures for 1099 steps of smaller fragments without spin. Its barriers differed from our DFT code's by a mean 0.004 eV (0.6% of their mean size), and by at most 0.03."], "outcome": "The top is a saddle that was converged on DFT's forces, with a negative curvature along its mode. DFT relaxations from its two sides gave the structures before and after it. Those could stop at 0.05 eV/Å, so either may be a shelf and no true minimum.", "top_above_the_reactants_eV": {"rev-vdW-DF2": 1.56, "r²SCAN+rVV10": 1.71, "optB88-vdW": 1.52, "RPBE": 1.6, "range": "0.19 eV, 12% of their mean size (0.19 eV without RPBE)"}, "reaction_energy_eV": {"rev-vdW-DF2": 0.08, "r²SCAN+rVV10": 0.0, "optB88-vdW": 0.15, "RPBE": 0.23, "range": "0.23 eV, 200% of their mean size (0.15 eV without RPBE)", "signs": "too near zero to tell"}, "rates": {"about": "By transition-state theory, at kT/h over the highest in free energy of the top and the two sides, with no tunnelling, diffusion or count of equivalent paths. Where two fragments meet, a constant is per site, and is to be multiplied by both coverages. The adsorbate's atoms vibrate harmonically on a rigid slab, with imaginary modes and those under 50 cm⁻¹ raised to that, which understates the entropy of what is loosely bound.", "°C": [200, 300, 400], "forward": {"rev-vdW-DF2_zero_point_change_to_the_top_eV": -0.17, "rev-vdW-DF2_prefactor_over_the_top_at_300_°C_per_s": "9.4e+12", "log10_rate_constant_per_s": {"rev-vdW-DF2": [-1.9, 0.8, 2.6], "r²SCAN+rVV10": [-3.6, -0.6, 1.5], "optB88-vdW": [-1.5, 1.1, 2.9], "RPBE": [-2.4, 0.3, 2.3], "range": [2.1, 1.7, 1.4], "range_without_RPBE": [2.1, 1.7, 1.4]}}, "backward": {"rev-vdW-DF2_zero_point_change_to_the_top_eV": -0.17, "rev-vdW-DF2_prefactor_over_the_top_at_300_°C_per_s": "7.1e+12", "log10_rate_constant_per_s": {"rev-vdW-DF2": [-1.1, 1.4, 3.1], "r²SCAN+rVV10": [-3.7, -0.8, 1.3], "optB88-vdW": [-0.1, 2.2, 3.9], "RPBE": [-0.1, 2.2, 3.8], "range": [3.6, 3.0, 2.6], "range_without_RPBE": [3.6, 3.0, 2.6]}}}, "in_rev-vdW-DF2": {"apart": {"CH2CHCCH*": "C to 2 Ir (×2); C to 1 Ir (×2)", "O*": "O to 2 Ir", "CHCHCCH*": "C to 2 Ir (×3); C to 1 Ir", "OH*": "O to 2 Ir"}, "along_the_path": {"before": {"eV_against_the_top_on_the_structures_mesh": -1.37, "parting_C6–H7_Å": 1.1, "forming_H7–O9_Å": 2.45, "bonded": "C to 2 Ir; C to 1 Ir (×3); O to 2 Ir"}, "top": {"eV_against_the_top_on_the_structures_mesh": 0.0, "parting_C6–H7_Å": 1.31, "forming_H7–O9_Å": 1.39, "bonded": "C to 2 Ir (×2); C to 1 Ir; O to 2 Ir"}, "after": {"eV_against_the_top_on_the_structures_mesh": -1.06, "parting_C6–H7_Å": 2.65, "forming_H7–O9_Å": 0.98, "bonded": "C to 2 Ir (×2); C to 1 Ir; O to 2 Ir"}}, "at_the_top": {"bonds_to_the_slab_Å": {"C1–Ir(s)": [2.02, 2.18], "C3–Ir(s)": [2.07, 2.26], "C6–Ir(s)": [2.09], "O9–Ir(s)": [2.0, 2.04]}, "own_bonds_Å": {"C1–H2": 1.1, "C1–C3": 1.44, "C3–C4": 1.44, "C4–H5": 1.1, "C4–C6": 1.41, "C6–H7": 1.31, "C6–H8": 1.11}, "bader_charge_e": -1.04, "bader_charges_e": {"C1": -0.27, "H2": 0.06, "C3": -0.2, "C4": 0.0, "H5": 0.05, "C6": -0.28, "H7": 0.36, "H8": 0.06, "O9": -0.82}, "work_function_eV": {"clean": 5.53, "with_it": 5.1}, "d_band_centre_of_the_bonded_atoms_when_clean_eV": -2.02, "largest_move_of_a_slab_atom_Å": 0.13, "wavenumbers_cm-1": "1372i 144 250 277 303 323 391 419 434 482 538 597 651 717 771 808 970 1071 1094 1108 1198 1228 1329 1382 2908 2942 2981", "structure_Å": "C1 0.00 0.00 1.19; H2 0.05 -0.17 2.28; C3 -0.19 1.36 0.75; C4 -0.45 2.45 1.65; H5 -0.72 2.17 2.68; C6 -0.48 3.81 1.30; H7 0.47 4.65 1.62; H8 -1.23 4.38 1.89; O9 1.24 5.81 1.53; Ir(s) -1.87 0.01 0.08; Ir(s) 0.36 -1.64 0.06; Ir(s) -0.30 1.78 -1.27; Ir(s) -0.07 4.35 -0.67; Ir(s) 2.44 5.20 0.06; Ir(s) 0.29 6.91 0.10"}}, "run_times": ["a search for a fragment's poses with the learned potential PET-MAD (80 atoms): 605 s on 16 vCPUs (AMD EPYC).", "a search for a step's saddles with the learned potential PET-MAD (81 atoms): 467 s on 16 vCPUs (AMD EPYC).", "rev-vdW-DF2 search for a saddle and its ends in our DFT code, with the learned potential PET-MAD choosing the steps, 2 runs (81 atoms): 683 to 1,997 s each on 16 vCPUs (AMD EPYC, Intel Xeon).", "rev-vdW-DF2 relaxation of a slab in our DFT code (72 atoms): 37 s on 16 vCPUs (AMD EPYC).", "rev-vdW-DF2 single point on a slab in our DFT code, with a search for lower electronic states, 3 runs (72 to 81 atoms): 23 to 508 s each on 16 vCPUs (AMD EPYC).", "r²SCAN+rVV10 single point on a slab in our DFT code, with a search for lower electronic states, 2 runs (72 to 81 atoms): 120 to 202 s each on 16 vCPUs (AMD EPYC).", "optB88-vdW single point on a slab in our DFT code, with a search for lower electronic states, 2 runs (72 to 81 atoms): 48 to 82 s each on 16 vCPUs (AMD EPYC, Intel Xeon).", "RPBE single point on a slab in our DFT code, with a search for lower electronic states, 2 runs (72 to 81 atoms): 37 to 132 s each on 16 vCPUs (AMD EPYC, Intel Xeon).", "searches for saddles and their ends with a learned potential, and not DFT (81 atoms): 29 s on one shared H100.", "rev-vdW-DF2 force constants of an adsorbate by finite differences in our DFT code, 2 runs (81 atoms): 605 to 611 s each on 16 vCPUs (AMD EPYC, Intel Xeon)."]}